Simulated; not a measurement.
{"material": "amorphous SiO₂/largely crystalline HfO₂ with an oxide layer of Nd", "family": "dipole layers between amorphous silica and largely crystalline hafnia", "design": {"dopant": "Nd", "codopant": null, "share": 50}, "added_cations_1e14_per_cm2": {"Nd": 7.26}, "method": "Learned potentials made this structure. NEP89 quenched the two films, and PET-MAD relaxed them, and then, with every mass set to 25 u, melted the middle of the stack at 5000 K, held it at 3200 K for 4.5 ps, cooled it to 1400 K in 9 ps and then to 100 K, and relaxed it. r²SCAN in our DFT code at 500 eV (PAW, Γ point, dipole correction) then relaxed it for up to 12 steps, towards 0.12 eV/Å. Atoms tagged 0 stayed where the potentials put them, and those tagged 2 moved as one body. The undoped stacks' and crystalline oxides' values were calculated beforehand in our DFT code, with the same PAW files. A threshold shift is the vacuum step of a blank, which is the same stack with a layer of HfO₂, less this stack's. The learned potential is poor for open 4f shells, so it melted La in place of Nd, and only the DFT relaxation tells the two apart. There Nd is trivalent, with its 4f electrons held in the core, so their levels are left out of the gap.", "check_against_measurements": "This method missed its check: for six elements, differences between mean shifts were 0.32 V off, where 0.25 was allowed and predicting no change gives 0.44. That supports a large change's direction, and not its size. The other quantities are unchecked. No measured shift was compared for Nd.", "limits": "There is no silicon channel, gate metal or fixed charge, and the layer was put at the interface by hand. The potentials have no explicit long-range electrostatics. PET-MAD's energies favour large dipoles more than r²SCAN's do, so it probably exaggerates differences between layers. The slab's free faces can set its gap. The melt's height is fixed by an assumed volume for each oxide, which the added thickness mostly repeats.", "note": "This is one small glass. Its step scatters from glass to glass by 0.6 to 1.2 V, depending on the layer, so only the mean of many is a prediction. A state's shares are as our DFT code divides it among the atoms, and another division would give other shares.", "caution": "Some of these results are doubtful; see the notes after them.", "zero_of_the_shifts": "The blank only adds HfO₂ to HfO₂, which should shift nothing, yet its vacuum step lies 0.26 ± 0.05 V from that of the stack with no layer, for an unknown cause. So the zero of these shifts is unsure by about that much, and those from the blank were mostly more negative than the measured ones.", "threshold_shift_of_all_cells_V": {"mean": -0.508, "standard_error": 0.069, "cells": 127, "mean_from_the_stack_with_no_layer": -0.242}, "r2SCAN": {"vacuum_step_hafnia_less_silica_eV": -3.165, "slab_gap_eV": 2.522, "highest_filled_state_shares": {"O": 0.95, "Si": 0.04, "Hf": 0.0, "Nd": 0.01}, "lowest_empty_state_shares": {"O": 0.39, "Si": 0.0, "Hf": 0.61, "Nd": 0.0}, "threshold_shift_V": 1.388, "largest_force_left_eV_per_angstrom": 0.087, "dopants": {"Nd": {"effective_coordination_number": 5.36, "oxygen_bond_angstrom": 2.384, "share_of_its_oxygens_on_Si": 0.57, "share_of_its_oxygens_on_Hf": 0.6}}, "Si_O_Si_bridges": 37, "oxygens_on_one_Si": 22, "O_O_bonds": 0}, "structure_from_the_learned_potentials": {"cell_angstrom": [10.5, 10.5, 30.0], "elements": "O O Si O Si Si Si O O O O Si O O O O O O O Si O Si O Si O Si Si O O Si O Si O O O O O Si O O Si O Si Si O O Si O O O O Si Si O O O Si O Si O O O O O O O O Si O Si Si O O O O O Hf O O Hf Hf Hf O O Hf O O O O O Hf O O Hf Hf Hf Hf O O O O O Hf O Hf O O O Hf O O O O O O O Hf Hf Hf Hf Hf O Hf Hf O O O O O O Hf O O Hf O O O Hf O O Hf O O O Nd Nd O O O O Nd Nd O Nd O O Nd Nd Nd O O O O O", "tags": "10101110010010010110101010010010010000111011101000000100111001110110001011212111111121122221121212111121122121122222111111212111111121111221111111111111111111111111", "positions_angstrom": [[1.329, 8.274, 13.155], [4.858, 1.587, 7.675], [4.986, 6.863, 9.577], [4.294, 5.002, 6.753], [0.72, 3.747, 11.282], [3.156, 2.494, 12.435], [0.342, 6.826, 17.531], [9.667, 4.363, 6.158], [8.791, 8.791, 8.301], [4.026, 3.85, 12.441], [9.619, 6.216, 7.821], [8.195, 3.984, 6.778], [5.984, 3.263, 14.665], [8.882, 0.385, 5.206], [7.023, 5.058, 6.422], [10.339, 3.265, 10.009], [2.601, 3.229, 5.942], [6.104, 7.049, 14.699], [7.939, 2.607, 10.75], [2.325, 1.642, 6.042], [8.437, 3.905, 16.247], [7.65, 1.052, 6.052], [3.604, 7.842, 15.216], [9.894, 7.629, 8.557], [5.666, 8.07, 10.345], [5.708, 5.776, 7.01], [1.197, 8.036, 6.282], [0.833, 5.414, 11.15], [0.794, 8.129, 7.879], [0.125, 5.529, 6.727], [6.11, 2.559, 17.216], [8.999, 10.402, 8.307], [2.305, 1.253, 7.646], [4.274, 1.293, 15.755], [0.942, 1.291, 5.3], [7.701, 0.554, 7.604], [5.988, 5.991, 8.598], [3.509, 1.893, 8.552], [9.215, 0.448, 9.813], [9.503, 6.741, 12.572], [5.705, 2.058, 15.657], [0.524, 9.231, 5.429], [4.646, 5.284, 12.038], [4.687, 7.502, 14.022], [9.564, 5.865, 15.025], [8.339, 3.732, 8.375], [9.866, 4.627, 16.006], [3.242, 3.494, 8.562], [4.696, 9.592, 7.118], [5.389, 7.23, 6.348], [7.774, 2.646, 5.999], [4.857, 0.524, 6.417], [4.173, 8.086, 7.026], [10.47, 3.712, 12.723], [3.883, 7.493, 8.52], [3.593, 0.827, 5.434], [8.777, 3.709, 9.9], [1.175, 7.413, 16.258], [9.852, 6.186, 11.122], [1.544, 5.079, 7.387], [6.196, 0.616, 5.519], [7.454, 0.097, 11.686], [4.026, 1.142, 12.47], [10.015, 7.486, 10.158], [0.556, 6.672, 5.661], [9.685, 1.21, 12.329], [10.286, 5.29, 17.478], [10.387, 0.167, 5.786], [2.803, 8.039, 6.165], [2.924, 4.26, 7.157], [8.55, 1.14, 11.164], [10.269, 0.291, 7.397], [2.293, 9.572, 18.584], [8.592, 0.993, 21.94], [6.131, 4.47, 22.97], [9.224, 2.5, 18.538], [1.856, 6.216, 23.947], [5.005, 6.202, 21.569], [5.087, 2.677, 21.412], [3.089, 7.965, 17.189], [8.193, 1.934, 16.862], [5.637, 9.408, 19.28], [4.278, 6.478, 17.657], [8.522, 8.045, 21.956], [9.541, 0.968, 23.725], [7.163, 6.54, 20.308], [9.663, 1.49, 15.67], [6.129, 0.97, 22.977], [8.327, 2.717, 24.071], [3.186, 7.968, 23.908], [7.019, 6.222, 22.352], [8.87, 8.987, 14.964], [6.862, 0.869, 15.565], [1.856, 9.714, 23.95], [3.943, 7.992, 21.946], [7.02, 2.719, 22.352], [2.039, 2.688, 19.987], [8.325, 6.212, 24.067], [5.199, 0.813, 18.901], [0.886, 4.292, 20.138], [7.412, 9.822, 20.316], [1.965, 8.03, 20.968], [9.543, 4.468, 23.712], [6.409, 4.557, 18.797], [0.229, 2.107, 14.014], [3.182, 0.966, 23.898], [0.104, 2.71, 23.008], [0.529, 1.362, 20.077], [7.019, 9.72, 22.355], [8.463, 4.444, 21.945], [2.589, 5.949, 22.056], [8.325, 9.714, 24.078], [0.104, 6.215, 23.011], [0.103, 9.714, 23.02], [6.129, 7.97, 22.979], [0.816, 4.463, 24.784], [4.157, 4.435, 22.142], [4.118, 0.956, 22.126], [5.203, 6.058, 19.34], [5.404, 2.856, 19.176], [3.533, 0.608, 17.514], [6.958, 8.206, 18.33], [9.541, 7.968, 23.72], [1.188, 6.238, 20.491], [3.184, 4.47, 23.896], [4.415, 7.938, 19.854], [2.653, 2.827, 22.028], [2.707, 9.844, 22.176], [9.812, 6.545, 20.132], [4.693, 9.338, 17.389], [8.573, 8.098, 19.688], [5.086, 9.739, 21.43], [0.816, 0.968, 24.794], [8.968, 0.914, 19.812], [9.63, 7.848, 17.838], [4.207, 5.818, 10.574], [4.012, 4.42, 19.947], [1.855, 2.715, 23.945], [0.815, 7.962, 24.792], [7.266, 2.42, 20.247], [1.529, 9.929, 20.35], [3.182, 2.472, 18.316], [3.041, 0.904, 20.384], [10.026, 9.567, 19.969], [1.164, 6.243, 13.821], [7.361, 5.081, 14.077], [6.22, 5.306, 12.228], [8.456, 0.166, 17.909], [8.706, 5.186, 10.563], [0.53, 3.74, 15.37], [5.272, 10.203, 10.981], [9.72, 9.217, 12.84], [0.615, 0.097, 14.178], [8.702, 4.509, 19.505], [2.326, 10.09, 16.255], [1.614, 6.809, 18.581], [10.458, 9.852, 16.387], [6.904, 8.953, 15.976], [2.894, 10.155, 13.994], [3.945, 6.297, 13.176], [2.048, 2.854, 11.264], [4.84, 8.893, 13.21], [2.211, 2.229, 13.757], [3.774, 1.116, 9.904]]}, "structure_after_r2SCAN": {"cell_angstrom": [10.5, 10.5, 30.0], "elements": "O O Si O Si Si Si O O O O Si O O O O O O O Si O Si O Si O Si Si O O Si O Si O O O O O Si O O Si O Si Si O O Si O O O O Si Si O O O Si O Si O O O O O O O O Si O Si Si O O O O O Hf O O Hf Hf Hf O O Hf O O O O O Hf O O Hf Hf Hf Hf O O O O O Hf O Hf O O O Hf O O O O O O O Hf Hf Hf Hf Hf O Hf Hf O O O O O O Hf O O Hf O O O Hf O O Hf O O O Nd Nd O O O O Nd Nd O Nd O O Nd Nd Nd O O O O O", "tags": "10101110010010010110101010010010010000111011101000000100111001110110001011212111111121122221121212111121122121122222111111212111111121111221111111111111111111111111", "positions_angstrom": [[1.254, 8.345, 13.259], [4.858, 1.587, 7.675], [4.981, 6.865, 9.583], [4.294, 5.002, 6.753], [0.67, 3.761, 11.317], [3.076, 2.479, 12.487], [0.282, 6.833, 17.547], [9.667, 4.363, 6.158], [8.791, 8.791, 8.301], [3.94, 3.846, 12.496], [9.619, 6.216, 7.821], [8.195, 3.984, 6.778], [5.911, 3.254, 14.733], [8.882, 0.385, 5.206], [7.023, 5.058, 6.422], [10.313, 3.302, 10.031], [2.601, 3.229, 5.942], [5.991, 7.134, 14.744], [7.91, 2.614, 10.742], [2.325, 1.642, 6.042], [8.325, 3.91, 16.287], [7.65, 1.052, 6.052], [3.533, 7.933, 15.252], [9.894, 7.629, 8.557], [5.607, 8.087, 10.379], [5.708, 5.776, 7.01], [1.197, 8.036, 6.282], [0.786, 5.434, 11.243], [0.794, 8.129, 7.879], [0.125, 5.529, 6.727], [5.999, 2.571, 17.271], [8.999, 10.402, 8.307], [2.305, 1.253, 7.646], [4.159, 1.312, 15.802], [0.942, 1.291, 5.3], [7.701, 0.554, 7.604], [5.988, 5.991, 8.598], [3.509, 1.893, 8.552], [9.197, 0.443, 9.826], [9.485, 6.818, 12.579], [5.6, 2.055, 15.711], [0.524, 9.231, 5.429], [4.594, 5.275, 12.089], [4.566, 7.547, 14.028], [9.419, 5.856, 15.03], [8.339, 3.732, 8.375], [9.75, 4.639, 16.028], [3.242, 3.494, 8.562], [4.696, 9.592, 7.118], [5.389, 7.23, 6.348], [7.774, 2.646, 5.999], [4.857, 0.524, 6.417], [4.173, 8.086, 7.026], [10.403, 3.706, 12.754], [3.883, 7.493, 8.52], [3.593, 0.827, 5.434], [8.746, 3.727, 9.904], [1.11, 7.37, 16.252], [9.806, 6.217, 11.133], [1.544, 5.079, 7.387], [6.196, 0.616, 5.519], [7.347, 0.113, 11.643], [3.895, 1.094, 12.546], [10.02, 7.49, 10.16], [0.556, 6.672, 5.661], [9.576, 1.182, 12.361], [10.155, 5.32, 17.51], [10.387, 0.167, 5.786], [2.803, 8.039, 6.165], [2.924, 4.26, 7.157], [8.479, 1.131, 11.145], [10.269, 0.291, 7.397], [2.28, 9.578, 18.674], [8.569, 1.012, 21.98], [6.104, 4.514, 23.003], [9.129, 2.546, 18.579], [1.829, 6.261, 23.98], [4.988, 6.246, 21.617], [5.039, 2.726, 21.464], [3.014, 7.991, 17.205], [8.116, 1.944, 16.902], [5.577, 9.44, 19.304], [4.266, 6.547, 17.685], [8.497, 8.083, 21.994], [9.514, 1.012, 23.757], [7.144, 6.568, 20.337], [9.556, 1.496, 15.712], [6.102, 1.014, 23.01], [8.3, 2.762, 24.104], [3.159, 8.012, 23.941], [6.992, 6.267, 22.384], [8.744, 9.008, 14.972], [6.73, 0.834, 15.666], [1.83, 9.758, 23.983], [3.898, 8.026, 21.972], [6.993, 2.763, 22.385], [1.962, 2.722, 20.044], [8.298, 6.256, 24.1], [5.117, 0.842, 18.995], [0.789, 4.315, 20.209], [7.359, 9.844, 20.346], [1.89, 8.058, 21.017], [9.516, 4.513, 23.745], [6.394, 4.574, 18.855], [0.13, 2.121, 14.033], [3.155, 1.01, 23.931], [0.078, 2.754, 23.041], [0.464, 1.393, 20.102], [6.993, 9.764, 22.388], [8.448, 4.483, 21.97], [2.562, 5.996, 22.092], [8.298, 9.758, 24.11], [0.077, 6.26, 23.044], [0.076, 9.758, 23.053], [6.102, 8.014, 23.012], [0.79, 4.507, 24.817], [4.126, 4.488, 22.173], [4.088, 0.99, 22.155], [5.189, 6.096, 19.357], [5.33, 2.89, 19.203], [3.44, 0.627, 17.548], [6.892, 8.237, 18.333], [9.515, 8.012, 23.753], [1.132, 6.262, 20.516], [3.157, 4.514, 23.929], [4.367, 7.966, 19.908], [2.597, 2.892, 22.072], [2.684, 9.866, 22.223], [9.765, 6.576, 20.146], [4.624, 9.388, 17.423], [8.546, 8.14, 19.686], [5.05, 9.776, 21.478], [0.789, 1.012, 24.826], [8.919, 0.952, 19.833], [9.62, 7.913, 17.866], [4.225, 5.808, 10.607], [3.971, 4.492, 19.981], [1.828, 2.759, 23.978], [0.788, 8.007, 24.825], [7.233, 2.458, 20.318], [1.47, 9.954, 20.401], [3.142, 2.499, 18.408], [2.95, 0.953, 20.467], [9.976, 9.595, 20.028], [0.971, 6.265, 13.801], [7.167, 5.126, 14.272], [6.158, 5.293, 12.365], [8.44, 0.168, 17.948], [8.671, 5.205, 10.586], [0.422, 3.749, 15.419], [5.169, 10.189, 11.075], [9.655, 9.257, 12.877], [0.496, 0.111, 14.222], [8.658, 4.539, 19.579], [2.197, 10.105, 16.332], [1.554, 6.806, 18.602], [10.324, 9.854, 16.347], [6.786, 8.973, 16.008], [2.746, 10.15, 14.045], [3.854, 6.304, 13.221], [1.98, 2.844, 11.314], [4.686, 8.932, 13.21], [2.108, 2.218, 13.806], [3.793, 1.137, 9.918]]}, "notes_on_the_results": {"known_limit": "Where our DFT code holds a lanthanide's 4f shell in the core, it uses pslibrary's PAW files with an added f projector. That projector was set by agreement with VASP, so a repeat in VASP isn't wholly independent. "}, "run_times": ["melt and quench of 2 cells with the learned potential PET-MAD, 64 runs (164 atoms): 2,869 to 5,592 s each on 4 vCPUs (AMD EPYC, Intel Xeon).", "r²SCAN relaxation in our DFT code, 127 runs (164 atoms): 146 to 1,504 s each on 16 vCPUs (AMD EPYC, Intel Xeon).", "HSE06 single point in our DFT code, 4 runs (164 atoms): 504 to 680 s each on 16 vCPUs (AMD EPYC, Intel Xeon)."]}